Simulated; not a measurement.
{"title": "A matched pair for the selective deposition of HfO₂: HfCl₄, with Si(nPr)(OMe)₃ as the inhibitor, on Cu(111) and on HfO₂", "precursor": "HfCl₄ [hafnium tetrachloride]", "inhibitor": "Si(nPr)(OMe)₃ [trimethoxy(propyl)silane]", "co-reactant": "H₂O [water]", "series": ["Selective deposition: each precursor, after Si(nPr)(OMe)₃ [trimethoxy(propyl)silane], on two surfaces. The first is bare Cu(111), and the second is amorphous HfO₂ with 6.7 OH per nm²", "Selective deposition: HfCl₄ [hafnium tetrachloride], after each inhibitor, on two surfaces. The first is bare Cu(111), and the second is amorphous HfO₂ with 6.7 OH per nm²", "Selective deposition: HfCl₄ [hafnium tetrachloride], after Si(nPr)(OMe)₃ [trimethoxy(propyl)silane], on two surfaces. The first is bare Cu(111), and the second is each member in turn"], "method": "Plane-wave PAW DFT, on periodic slabs. Learned potentials quenched any glass and proposed the poses and paths, and r²SCAN+rVV10 refined the lowest, so it gives the structures, bond lengths and charges. The other functionals' energies are single points on those structures, with hybrids only where the slab has a gap. A lower pose or path may exist, and only a few sorts of first reaction were searched. On a layer those were up to three sorts at what is left of the surface, and one attack on the inhibitor.", "known_errors": "Such calculations failed our test of whether they predict a measured selectivity. A kinetic rule, which we fixed beforehand, turned their energies into a call of growth on one surface, on the other, or with no selectivity. It was right for 22 of 50 published cases (44%), where always saying “no selectivity” is right for 25. Of the 25 selective cases it got 6 and had 3 backwards, and it called 9 of the other 25 selective. Where all the functionals agreed it was right for 19 of 38. On 24 further cases it got 11, as does that same guess. This tests the slabs, the energies and that rule together, and says nothing of any one energy's accuracy. The simpler comparisons of rates that are given here weren't tested themselves, and neither they nor the methods' agreement should be read as a forecast of whether or where a film grows. Each surface is one small, ideal patch, which is taken to stay as it is. A rate is that of the most reactive site that was found, however scarce, so a face with few such sites can seem as reactive as one with many. Steps, grain boundaries, dirt, later reactions, the precursor's decomposition in the gas and the growth of nuclei are left out, so a ratio of first steps' rates isn't a film's selectivity. This method's transition states missed our check against measurements: r²SCAN+rVV10 put 18 of 19, mostly of small molecules on silicon and metals, lower against the gas than experiments do, and was off by 0.38 eV on average (76% of their mean size, or 3.7 decades in a rate at 250 °C), and rev-vdW-DF2 by 0.30 eV (59%). A second check judged r²SCAN+rVV10's mean errors by pass marks that we fixed beforehand. Its measurements are mostly of small molecules, and its desorptions mostly of weakly bound ones, near 200 K. The 55 free-energy barriers to desorption from metals were 22% off, mostly too high, which passes, but is no better than guessing one value for all (rev-vdW-DF2 was 30% off, mostly too low, and misses). Without Au and Ag r²SCAN+rVV10's error is 32%, which would miss. The 31 on bare oxides and graphite were 18% off, which passes (rev-vdW-DF2 was 29% off, and misses). The 20 prefactors of desorption were 1.5 decades off, mostly too high, which only just passes, but is no better than guessing one value for all. The 16 free-energy barriers to a first reaction on metals were 26% off, mostly too low, which misses (rev-vdW-DF2 was 26% off, mostly too low, and misses). The 14 free-energy barriers to a layer's decomposition on metals were 51% off, mostly too high, which misses, and is no better than guessing one value for all (rev-vdW-DF2 was 50% off, and misses). The worst was four times too high, in a perfect layer that left its fragments no free site, and 3 more layers gave no value. The 10 chances that a precursor reacts at a collision were 4.2 decades off, too high in 8, which misses, and is no better than guessing one value for all (rev-vdW-DF2 was 4.0 decades off, too high in 8, and misses). About half of those references are our estimates from the dose that saturates a face, whereas the calculation is for its best site. The 12 chances that H₂ or CH₄ reacts at a collision with a metal were 1.6 decades off, too high in 12, which passes (rev-vdW-DF2 was 1.0 decades off, too high in 10, and passes). The 43 full layers' densities were 27% off, which misses. On metals the outcome was right for 42 of 43 molecules that react on heating, and 18 of 27 that leave whole, which misses. Another 5 of its slowest cases hadn't ended. No rate was checked for a precursor of Mo, Ru or Hf, on a native oxide, or for any precursor on a layer.", "definitions": "Energies are electronic ones, in eV, with no zero-point term. A binding energy, a top and a reaction energy count from the surface and the molecule apart, and are negative where they lie lower. A reaction's top is its highest saddle, or what stands in for one, and its products may lie higher still. Its barrier is that top above the whole molecule's bound state, as it's given. No barrier was searched between that state and the gas or a path's start, so the desorption barrier is taken as the binding's size. A reaction's values are those of the site where its path was followed, and its product may lie lower at another. A table of the fastest reaction's rates takes each method's own fastest at each temperature. But on a layer each reaction's way in from the gas was followed too, and gives the top where it's the harder step. A layer's loss counts from the intact layer, with any co-reactant apart. It's that of one of the better-held molecules, so a weaker one may go sooner, and the last ones later. A method that has no value for it is given r²SCAN+rVV10's in the fates. Those and the uptakes are a freshly dosed layer's, before any co-reactant. A star marks what is bound to the surface, and ·H a molecule or ligand that has taken up a hydrogen.", "rates": {"about": "Rates are by transition-state theory, from each named method's energies on r²SCAN+rVV10's structures, with a value for each temperature. The spread is the range of the methods' logarithms. rev-vdW-DF2 and optB88-vdW are close kin, so their agreement shows little. Gases are ideal, with their translation, rigid rotation, symmetry number and spin. Calculated vibrations are r²SCAN+rVV10's harmonic ones, of the whole molecule and of the surface's light atoms that it engages. A small imaginary one counts as real, and any under 50 cm⁻¹ is raised to that. Vibrations from the clean face are r²SCAN+rVV10's harmonic ones for the same sort of state without the inhibitor, so they leave out any entropy that crowding takes. Estimated vibrations come from a rule of ours, which turns a gas's rigid motions into soft vibrations and is fitted to calculated ones, so their prefactors are only typical ones. On 919 calculated states, most of them outside that fit, it misses the free energy's thermal part by 12% on average (about 13-fold in a rate at 280 °C), and by far more with bulky ligands, so it's shifted to match a like calculated state where there is one. Every site is taken to cover 0.2 nm², to match the calculated one, to ignore its neighbours and to trap each molecule that strikes it while it's empty. Desorption follows from that by detailed balance. “At once” marks a constant over kT/h, about 10¹³ s⁻¹, where this theory fails and no spread is given. A reaction's rate is how fast an unreacted site is converted for good, if that were its only reaction. A product can fall back until its by-product leaves, or until a further step uses it up, which is assumed to take a second. Only the time that a site spends unreacted is counted, so a rate can exceed that step's. A layer's group that leaves as a molecule counts as lost only once it's in the gas. An H atom that splits off an arriving molecule on a metal is assumed not to return. The rate includes the wait for a molecule, so it can't exceed the collisions, and methods that all reach that limit may still differ on the barrier. Tunnelling, other conformers and a weakly bound molecule's free gliding are left out, so the spread isn't the whole error. These are single steps on an ideal face, and not rates of growth.", "celsius": [150, 250, 350], "pressures_Pa": {"precursor": 10, "inhibitor": 100, "co-reactant": 100}}, "surfaces": {"Cu(111)": {"is": "bare Cu(111)", "work_function_eV": {"r²SCAN+rVV10": 4.93}}, "HfO₂": {"is": "amorphous HfO₂ with 6.7 OH per nm²", "note": "This is one patch of 1.2 nm² of one glass, whose sites differ from each other and from other patches'.", "slab's_band_edges_from_the_vacuum_eV": {"r²SCAN+rVV10": {"highest_filled": -5.69, "lowest_empty": -1.4}, "HSE06-D3(BJ)": {"highest_filled": -6.39, "lowest_empty": -1.07}}}}, "precursor_on_the_clean_surfaces": {"Cu(111)": {"cell": "0.88 nm², 64 atoms before the gas, 4×4 k-points and 510 eV", "whole_molecule": {"held_by": "4 bonds between its Hf and the face's Cu and 3 bonds between its Cl and the face's Cu", "shortest_distances_Å": {"its Hf to the face's Cu": 2.51, "its Cl to the face's Cu": 2.43}, "its_most_stretched_bond": "Hf–Cl, by 8%", "bader_charge_of_the_bound_molecule_e": -0.3, "binding_energy_eV": {"r²SCAN+rVV10": -1.24, "rev-vdW-DF2": -0.72, "optB88-vdW": -0.78, "spread": "0.52 eV (42%)"}, "vibrations": "calculated", "desorption": {"log10_prefactor_per_second_at_250_C": 16.5, "log10_rate_constant_per_second": {"r²SCAN+rVV10": [3.0, 5.6, 7.4], "rev-vdW-DF2": [9.2, 10.6, 11.6], "optB88-vdW": [8.5, 10.1, 11.1], "spread": [6.2, 5.0, 4.2]}}}, "fastest_reaction_by_r²SCAN+rVV10_at_250_C": {"equation": "HfCl₄ → HfCl₃* + Cl*", "doubts": ["Some of these results are doubtful; see the notes after them."], "sort": "scission of its Hf–Cl bond", "lengths_at_its_top_Å": {"Hf–Cl, parting": 2.95}, "bader_charge_of_the_gas's_atoms_at_its_end_e": -0.21, "reaction_energy_eV": {"r²SCAN+rVV10": -1.19, "rev-vdW-DF2": -0.71, "optB88-vdW": -0.77, "spread": "0.48 eV (40%)"}, "vibrations": "calculated", "log10_prefactor_per_second_at_250_C": 12.8, "notes_on_the_results": {"doubts": ["By r²SCAN+rVV10 at 250 °C its product mostly falls back, so its rate rests on the assumed further step, and would be higher if that is quicker, as when its parts move apart on the metal or one of them desorbs."]}}}, "HfO₂": {"cell": "1.19 nm², 105 atoms before the gas, 1×1 k-points and 540 eV", "whole_molecule": {"held_by": "2 bonds between its Hf and the face's O, 1 bond between its Cl and the face's Hf and 2 hydrogen bonds between its Cl and the face's H", "shortest_distances_Å": {"its Hf to the face's O": 2.13, "its Cl to the face's Hf": 2.75, "its Cl to the face's H": 2.24}, "its_most_stretched_bond": "Hf–Cl, by 9%", "bader_charge_of_the_bound_molecule_e": -0.12, "binding_energy_eV": {"r²SCAN+rVV10": -2.85, "rev-vdW-DF2": -2.36, "optB88-vdW": -2.59, "HSE06-D3(BJ)": -3.03, "ωB97M-V": -3.01, "spread": "0.67 eV (24%)"}, "vibrations": "calculated", "desorption": {"log10_prefactor_per_second_at_250_C": 17.6, "log10_rate_constant_per_second": {"r²SCAN+rVV10": [-15.0, -8.7, -4.5], "rev-vdW-DF2": [-9.2, -4.1, -0.6], "optB88-vdW": [-11.9, -6.3, -2.5], "HSE06-D3(BJ)": [-17.2, -10.5, -6.0], "ωB97M-V": [-16.9, -10.3, -5.9], "spread": [8.0, 6.4, 5.4]}}}, "fastest_reaction_by_r²SCAN+rVV10_at_250_C": {"equation": "O–H* + HfCl₄ → O–HfCl₃* + HCl", "sort": "exchange of its Cl with the face's O–H", "lengths_at_its_top_Å": {"O–H, parting": 1.39, "H–Cl, forming": 1.43, "Hf–O, forming": 1.88}, "reaction_energy_with_the_by_product_in_the_gas_eV": {"r²SCAN+rVV10": -1.53, "rev-vdW-DF2": -1.23, "HSE06-D3(BJ)": -1.68, "ωB97M-V": -1.65}, "desorption_barrier_of_the_by_product_eV": {"r²SCAN+rVV10": 0.39, "rev-vdW-DF2": 0.37, "optB88-vdW": 0.41, "HSE06-D3(BJ)": 0.42, "ωB97M-V": 0.34, "spread": "0.08 eV (21%)"}, "vibrations": "calculated", "log10_prefactor_per_second_at_250_C": 12.5}, "other_reactions": [{"equation": "HfCl₄ → HfCl₃* + Cl*", "r²SCAN+rVV10": {"reaction_energy_eV": -2.65}, "notes_on_the_results": {"doubts": ["At 250 °C its product mostly falls back."]}}]}}, "inhibitor_on_the_clean_surfaces": {"Cu(111)": {"cell": "1.48 nm², 108 atoms before the gas, 3×3 k-points and 540 eV", "whole_molecule": {"held_by": "no bond or hydrogen bond, going by distances", "shortest_distances_Å": {"its O to the face's Cu": 2.24}, "bader_charge_of_the_bound_molecule_e": -0.05, "binding_energy_eV": {"r²SCAN+rVV10": -1.28, "rev-vdW-DF2": -0.89, "optB88-vdW": -1.09, "spread": "0.39 eV (30%)"}, "vibrations": "calculated", "desorption": {"log10_prefactor_per_second_at_250_C": 18.7, "log10_rate_constant_per_second": {"r²SCAN+rVV10": [4.3, 7.1, 8.9], "rev-vdW-DF2": [9.0, 10.9, 12.1], "optB88-vdW": [6.6, 8.9, 10.5], "spread": [4.7, 3.8]}}}, "fastest_reaction_by_r²SCAN+rVV10_at_250_C": {"equation": "Si(nPr)(OMe)₃ → C₆H₁₅O₃Si* + H*, by C–H scission", "doubts": ["Some of these results are doubtful; see the notes after them."], "sort": "scission of one of its C–H bonds", "lengths_at_its_top_Å": {"C–H, parting": 1.71}, "bader_charge_of_the_gas's_atoms_at_its_end_e": -0.66, "reaction_energy_eV": {"r²SCAN+rVV10": -0.72, "rev-vdW-DF2": -0.12, "optB88-vdW": -0.22, "spread": "0.60 eV (83%)"}, "vibrations": "calculated and estimated", "log10_prefactor_per_second_at_250_C": 12.2, "notes_on_the_results": {"doubts": ["By r²SCAN+rVV10 at 250 °C its H could return within a second, so its rate holds only if that H is carried off.", "Its reaction energy is that of a lower form of the product, to which no way was calculated."]}}, "other_reactions": [{"equation": "Si(nPr)(OMe)₃ → Si(nPr)(OMe)₂* + OMe*", "doubts": ["Some of these results are doubtful; see the notes after them."], "r²SCAN+rVV10": {"reaction_energy_eV": -0.55}, "notes_on_the_results": {"doubts": ["At 250 °C its product mostly falls back.", "Its reaction energy is that of a lower form of the product, to which no way was calculated."]}}]}, "HfO₂": {"cell": "1.19 nm², 105 atoms before the gas, 1×1 k-points and 540 eV", "whole_molecule": {"held_by": "1 bond between its O and the face's Hf and 1 hydrogen bond between its O and the face's H", "shortest_distances_Å": {"its O to the face's Hf": 2.37, "its O to the face's H": 1.99}, "bader_charge_of_the_bound_molecule_e": 0.01, "binding_energy_eV": {"r²SCAN+rVV10": -1.54, "rev-vdW-DF2": -1.2, "optB88-vdW": -1.58, "HSE06-D3(BJ)": -1.63, "ωB97M-V": -1.67, "spread": "0.47 eV (31%)"}, "vibrations": "calculated", "desorption": {"log10_prefactor_per_second_at_250_C": 20.7, "log10_rate_constant_per_second": {"r²SCAN+rVV10": [3.7, 7.0, 9.2], "rev-vdW-DF2": [7.8, 10.3, 12.0], "optB88-vdW": [3.3, 6.7, 8.9], "HSE06-D3(BJ)": [6.2, 8.5], "ωB97M-V": [2.2, 5.7, 8.1]}}}, "fastest_reaction_by_r²SCAN+rVV10_at_250_C": {"equation": "O–H* + Si(nPr)(OMe)₃ → O–Si(nPr)(OMe)₂* + MeOH", "sort": "exchange of its OMe with the face's O–H", "lengths_at_its_top_Å": {"O–H, parting": 1.24, "Si–O, parting": 1.88, "H–O, forming": 1.19, "Si–O, forming": 1.64}, "reaction_energy_with_the_by_product_in_the_gas_eV": {"r²SCAN+rVV10": -0.8, "rev-vdW-DF2": -0.69, "optB88-vdW": -0.84, "HSE06-D3(BJ)": -0.94, "ωB97M-V": -0.83, "spread": "0.25 eV (31%)"}, "the_same_with_the_product_settled_to_a_lower_form_which_the_rates_do_not_use_eV": {"r²SCAN+rVV10": -1.09, "rev-vdW-DF2": -0.87, "optB88-vdW": -1.13, "HSE06-D3(BJ)": -1.22, "ωB97M-V": -1.2, "spread": "0.35 eV (32%)"}, "desorption_barrier_of_the_by_product_eV": {"r²SCAN+rVV10": 1.14, "rev-vdW-DF2": 1.02, "optB88-vdW": 1.12, "HSE06-D3(BJ)": 1.05, "ωB97M-V": 1.12, "spread": "0.12 eV (11%)"}, "vibrations": "calculated", "log10_prefactor_per_second_at_250_C": 10.9}, "other_reactions": [{"equation": "Si(nPr)(OMe)₃ → Si(nPr)(OMe)₂* + OMe*, with further changes of bonds", "r²SCAN+rVV10": {"reaction_energy_eV": -1.93}, "notes_on_the_results": {"doubts": ["At 250 °C its product mostly falls back.", "Bonds other than its own changed too, and the energies include that.", "A path with a saddle 0.19 eV lower was passed over, for its poorer product or its other stages."]}}]}}, "inhibitor_layers": {"Cu(111)": {"form": "a layer of SiC₆H₁₅O₃ from Si(nPr)(OMe)₃, held by C–Cu and O–Cu bonds (Si(nPr)(OMe)₃ → SiC₆H₁₅O₃* + ½ H₂)", "molecules_in_the_cell": 3, "molecules_per_nm2": 2.0, "height_Å": 6.2, "bonds_to_the_face": {"C–Cu": {"for_each_molecule": 1.0, "mean_Å": 2.05}}, "share_of_the_face_hidden_from_above": 0.94, "widest_opening_with_one_missing_Å": 4.8, "energy_of_adding_the_first_eV": {"r²SCAN+rVV10": -0.35, "rev-vdW-DF2": 0.07, "optB88-vdW": -0.09, "spread": "0.42 eV (120%)"}, "notes_on_the_results": {"doubts": ["By r²SCAN+rVV10 this form wouldn't be taken up in 100 s at 100 Pa and then stay for a second, between 100 and 300 °C, so the layer may not form.", "At 200 °C, with the inhibitor at 100 Pa and what it gives off at 0.1 Pa, this layer's free energy is about 1.4 eV a cell above that of the clean face, by r²SCAN+rVV10 and a lone molecule's thermal terms. So it would fill only with more of the inhibitor, or less of that gas."]}}, "HfO₂": {"form": "a layer of SiC₅H₁₃O₂ from Si(nPr)(OMe)₃, held by Si–O bonds, in place of some of the face's H (Si(nPr)(OMe)₃ + H* → SiC₅H₁₃O₂* + CH₄O)", "molecules_in_the_cell": 3, "molecules_per_nm2": 2.5, "height_Å": 4.5, "bonds_to_the_face": {"Si–O": {"for_each_molecule": 1.0, "mean_Å": 1.61}, "O–Hf": {"for_each_molecule": 0.7, "mean_Å": 2.52}}, "hydrogen_bonds": {"the face's O–H to its O": {"for_each_molecule": 0.7, "mean_Å": 1.82}}, "share_of_the_face_hidden_from_above": 0.96, "widest_opening_from_above_Å": 1.4, "widest_opening_with_one_missing_Å": 4.1, "face's_protons_left_in_the_cell": {"O–H": 5}, "energy_of_adding_the_first_eV": {"r²SCAN+rVV10": -1.0, "rev-vdW-DF2": -0.85, "optB88-vdW": -1.1, "HSE06-D3(BJ)": -1.19, "ωB97M-V": -1.07, "spread": "0.34 eV (34%)"}, "loss_by_heat": {"equation": "C₅H₁₃O₃Si* + H* → C₅H₁₄O₃Si", "doubts": ["Some of these results are doubtful; see the notes after them."], "note": "In r²SCAN+rVV10 its top is crossed far faster than this, and the rate is set by the escape of what leaves.", "reaction_energy_with_the_by_product_adsorbed_eV": {"r²SCAN+rVV10": 1.12, "rev-vdW-DF2": 0.99, "optB88-vdW": 1.06, "HSE06-D3(BJ)": 1.07, "ωB97M-V": 1.21, "spread": "0.22 eV (20%)"}, "reaction_energy_with_the_by_product_in_the_gas_eV": {"r²SCAN+rVV10": 2.25, "rev-vdW-DF2": 1.91, "optB88-vdW": 2.3, "HSE06-D3(BJ)": 2.2, "ωB97M-V": 2.36, "spread": "0.45 eV (20%)"}, "vibrations": "calculated", "log10_rate_per_molecule_per_second": {"r²SCAN+rVV10": [-3.9, 1.1, 4.4], "rev-vdW-DF2": [0.2, 4.3, 6.5], "optB88-vdW": [-4.5, 0.5, 3.9], "HSE06-D3(BJ)": [1.6, 4.8], "ωB97M-V": [-5.2, 0.0, 3.4]}, "notes_on_the_results": {"doubts": ["A stretch of its way has no located saddle, and a higher one may lie there.", "The layer is crowded, in that its weakest molecule gains 0.5 eV less than a lone one in r²SCAN+rVV10. Any one molecule's loss can relieve that, so a fast loss may only thin the layer."]}}, "loss_by_H₂O": {"equation": "C₅H₁₃O₃Si* + H₂O → C₅H₁₄O₃Si + OH*", "doubts": ["Some of these results are doubtful; see the notes after them."], "reaction_energy_with_the_by_product_in_the_gas_eV": {"r²SCAN+rVV10": 0.92, "rev-vdW-DF2": 0.76, "optB88-vdW": 1.06, "HSE06-D3(BJ)": 0.99, "ωB97M-V": 1.02, "spread": "0.30 eV (33%)"}, "vibrations": "calculated", "log10_rate_per_molecule_per_second": {"r²SCAN+rVV10": [-0.5, -0.1, 0.2], "rev-vdW-DF2": [-0.9, -0.6], "optB88-vdW": [-1.6, -0.5, -0.2], "HSE06-D3(BJ)": [-1.9, -0.9], "ωB97M-V": [-1.8, -1.2, -0.7]}, "notes_on_the_results": {"doubts": ["The layer is crowded, in that its weakest molecule gains 0.5 eV less than a lone one in r²SCAN+rVV10. Any one molecule's loss can relieve that, so a fast loss may only thin the layer."]}}}}, "precursor_on_a_full_layer": {"Cu(111)": "It wasn't calculated, since this layer isn't shown to stay at any of these temperatures, by any of the methods.", "HfO₂": {"note": "These take the layer as given, though r²SCAN+rVV10 doesn't show it to stay at 250 or 350 °C.", "cell": "1.19 nm², with 165 atoms in the slab and its layer, 1×1 k-points and a cutoff of 540 eV", "doubts": ["Some of these results are doubtful; see the notes after them."], "not_searched": ["The products of an attack at the O that anchors the inhibitor, with a ligand going to the face's Hf didn't keep their bonds as DFT relaxed them."], "whole_molecule": {"held_by": "bonding of its Hf to an inhibitor's O and hydrogen bonding of its Cl to the face's H", "shortest_distances_Å": {"its Cl to the face's H": 2.54, "its Hf to an inhibitor's O": 2.21}, "height_of_its_Hf_above_the_undisturbed_layer's_highest_heavy_atom_Å": -0.6, "bader_charge_of_the_bound_molecule_e": -0.05, "binding_energy_eV": {"r²SCAN+rVV10": -1.09, "rev-vdW-DF2": -0.86, "optB88-vdW": -1.16, "HSE06-D3(BJ)": -1.1}, "vibrations": "estimated", "desorption": {"log10_prefactor_per_second_at_250_C": 18.2, "log10_rate_constant_per_second": {"r²SCAN+rVV10": [5.4, 7.8, 9.5], "rev-vdW-DF2": [8.1, 10.1, 11.4], "optB88-vdW": [4.6, 7.2, 8.9], "HSE06-D3(BJ)": [5.3, 7.8, 9.4], "ωB97M-V": [2.9, 5.8, 7.8], "spread": [5.2, 4.3, 3.6]}}}, "notes_on_the_results": {"doubts": ["A proton of the surface has already moved in the bound state, from which no path was searched, so a barrier from it is an upper limit, and a rate that waits on it a lower one.", "The whole precursor also has a lower state between the inhibitors. The rates don't wait in it, and so may be too high where it's cool.", "Other bonds changed too, or an inhibitor was pushed up, and the energies include that."]}}}, "precursor_on_a_layer_with_one_molecule_missing": {"Cu(111)": "It wasn't calculated, since this layer isn't shown to stay at any of these temperatures, by any of the methods.", "HfO₂": {"note": "These take the layer as given, though r²SCAN+rVV10 doesn't show it to stay at 250 or 350 °C.", "cell": "1.19 nm², with 145 atoms in the slab and its layer, 1×1 k-points and a cutoff of 540 eV", "doubts": ["Some of these results are doubtful; see the notes after them."], "not_searched": ["The products of an attack across the Si–O bond that anchors the inhibitor didn't keep their bonds as DFT relaxed them."], "whole_molecule": {"held_by": "bonding of its Hf to the face's O and bonding of its Cl to the face's Hf", "shortest_distances_Å": {"its Cl to the face's Hf": 2.8, "its Hf to the face's O": 2.01}, "height_of_its_Hf_above_the_undisturbed_layer's_highest_heavy_atom_Å": -1.9, "bader_charge_of_the_bound_molecule_e": -0.13, "binding_energy_eV": {"r²SCAN+rVV10": -1.71, "rev-vdW-DF2": -1.47, "optB88-vdW": -1.79, "HSE06-D3(BJ)": -1.97, "ωB97M-V": -1.86, "spread": "0.50 eV (29%)"}, "vibrations": "estimated", "desorption": {"log10_prefactor_per_second_at_250_C": 18.0, "log10_rate_constant_per_second": {"r²SCAN+rVV10": [-2.5, 1.4, 4.1], "rev-vdW-DF2": [0.4, 3.8, 6.1], "optB88-vdW": [-3.4, 0.7, 3.5], "HSE06-D3(BJ)": [-5.5, -1.0, 2.0], "ωB97M-V": [-4.2, 0.1, 2.9], "spread": [5.9, 4.8, 4.1]}}}, "fastest_reaction_by_r²SCAN+rVV10_at_250_C": {"equation": "O–H* + HfCl₄ → O–HfCl₃* + HCl", "doubts": ["Some of these results are doubtful; see the notes after them."], "sort": "exchange of its Cl with the face's O–H", "lengths_at_its_top_Å": {"O–H, parting": 1.14, "H–Cl, forming": 1.6, "Hf–O, forming": 2.07}, "reaction_energy_with_the_by_product_in_the_gas_eV": {"r²SCAN+rVV10": -0.98, "rev-vdW-DF2": -0.78, "optB88-vdW": -1.04, "HSE06-D3(BJ)": -1.21, "ωB97M-V": -1.17, "spread": "0.43 eV (44%)"}, "desorption_barrier_of_the_by_product_eV": {"r²SCAN+rVV10": 0.43, "rev-vdW-DF2": 0.4, "optB88-vdW": 0.48, "HSE06-D3(BJ)": 0.42, "ωB97M-V": 0.4, "spread": "0.08 eV (19%)"}, "vibrations": "calculated and from the clean face and estimated", "log10_prefactor_per_second_at_250_C": 13.1, "notes_on_the_results": {"doubts": ["Other bonds changed too, or an inhibitor was pushed up, and the energies include that."]}}, "notes_on_the_results": {"doubts": ["Other bonds changed too, or an inhibitor was pushed up, and the energies include that."]}}}, "comparison": {"about": "These are calculated steps on ideal slabs, and no forecast of whether or where a film grows, even where the methods agree. A rule that we built on such steps called 22 of 50 published cases of selective deposition rightly (44%), where always saying “no selectivity” gets 25. What follows comes from the same states as the rates above. The precursor's uptake is how often an empty site gains it for at least a second. Where the bound molecule stays that long, every collision is assumed to count, less any that a calculated saddle before that state turns back. Otherwise it's the collisions times the chance of its likeliest reaction that leaves its central atom there. It has a range where a product can fall back or carry that atom off, or where the whole molecule, if it ignored its neighbours, would fill most sites but leaves within a second, as the further step that uses that state up takes a second or no time. Where r²SCAN+rVV10 has a by-product leave within that second, its calculated exit is the further step, and gives no range. By our own criterion the inhibitor stays where a lone molecule takes the layer's form within 100 s at 100 Pa, and then can't return to the gas within a second. A form that loses an H to a metal, or an acidic one to a bare metallic nitride's N or a metal's adsorbed O (whose hop to the metal is assumed), stays instead unless it's over 0.2 eV uphill in free energy, with that H adsorbed or gone as H₂ at 0.1 Pa, and always where we lack the H's energy. The layer is then taken to be complete, unless heat removes one of its molecules, or takes one over the top of a scission on a metal (other than a β hydrogen's), within a second, which may only thin it, and the precursor then has no rate. Nor has it where a form that wouldn't last crosses such a top, or loses one of two fragments other than H, sooner than it returns to the gas. Otherwise, where no form stays the surface is taken to be clean, though a few molecules may still break there, and where only another form does, whose layer wasn't calculated, the precursor has no rate. A layer is full by our own cut-off on what a further molecule gains, and a missing molecule's site is as it was before the inhibitor came. Further bonds, cross-links and reactions of a molecule's leftover ligands are left out, and only a few sorts of loss were searched. A form that has given off a by-product is assumed not to return, though on a hydroxylated oxide it might, by taking a neighbouring OH's proton.", "the_inhibitor's_fate": {"Cu(111)": {"r²SCAN+rVV10": ["doesn't stay", "doesn't stay", "doesn't stay"], "rev-vdW-DF2": ["doesn't stay", "doesn't stay", "doesn't stay"], "optB88-vdW": ["doesn't stay", "doesn't stay", "doesn't stay"]}, "HfO₂": {"r²SCAN+rVV10": ["stays", "thins or decomposes", "thins or decomposes"], "rev-vdW-DF2": ["thins or decomposes", "thins or decomposes", "thins or decomposes"], "optB88-vdW": ["stays", "thins or decomposes", "thins or decomposes"], "HSE06-D3(BJ)": ["stays", "thins or decomposes", "thins or decomposes"], "ωB97M-V": ["stays", "stays", "thins or decomposes"]}}, "log10_of_the_precursor's_uptake_on_Cu(111)_over_that_on_HfO₂": {"without the inhibitor": {"r²SCAN+rVV10": ["-3.0 to 0.0", "-5.5 to 0.0", "-7.2 to 0.0"], "rev-vdW-DF2": ["-8.8 to 0.0", "-10.2 to 0.0", "-11.1 to -0.1"], "optB88-vdW": ["-8.1 to 0.0", "-9.6 to 0.0", "-10.6 to 0.0"], "spread": [5.8, 4.7, 3.9]}}, "at_250_C": {"the inhibitor": "By r²SCAN+rVV10, on Cu(111) the inhibitor doesn't stay, and on HfO₂ it thins or decomposes. On HfO₂ heat removes a better-held molecule of the layer in very roughly 10^-1 s (C₅H₁₃O₃Si* + H* → C₅H₁₄O₃Si, +2.2 eV), which may only thin it, as it's crowded. What that leaves can differ from the calculated gap. On HfO₂ H₂O removes a better-held molecule of the layer in about 10^0 s (C₅H₁₃O₃Si* + H₂O → C₅H₁₄O₃Si + OH*, +0.9 eV), which may only thin it, as it's crowded. What that leaves can differ from the calculated gap. By ωB97M-V, on HfO₂ it stays.", "without the inhibitor": "By r²SCAN+rVV10, on Cu(111) the precursor is taken up by reacting (HfCl₄ → HfCl₃* + Cl*), at about 10^-1 s⁻¹, or at about 10^4 s⁻¹ if that product, which can fall back, is used up at once. On HfO₂ the precursor binds by 2.8 eV and stays, and is assumed to be taken up at every collision, which is an upper limit, as any barrier on its way in is left out. Its calculated uptake is left undecided between the two by all 3 methods."}}}